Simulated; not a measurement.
{"formula": "La3Rh2Ag2Si4", "space_group": "Immm", "property": "electric field gradients and quadrupole couplings", "method": {"name": "r²SCAN", "program": "dft", "known_error": "In our tests on 74 crystals, 83 quadrupole couplings of various elements lay typically 10% from the measured ones, and within 25% four times in five, though small ones can be far off."}, "notes": ["The gradients are for atoms at rest. Vzz is the tensor's principal value of largest size. A coupling is the size of eQVzz/h, for the isotope's tabulated quadrupole moment Q (Stone, IAEA, INDC(NDS)-0833, 2021). A site's number counts its element's sites in the structure's order."], "caution": "Some of these results are doubtful; see the notes after them.", "values": {"sites": {"La1": {"Vzz_1e21_V_per_m2": 5.07, "asymmetry": 0.15, "Vzz_axis": "along c", "isotope": "139La", "quadrupole_coupling_size_MHz": 25.3, "highest_NQR_line_MHz": 5.4}, "La2": {"Vzz_1e21_V_per_m2": 4.34, "asymmetry": 0.4, "Vzz_axis": "along b", "isotope": "139La", "quadrupole_coupling_size_MHz": 21.6, "highest_NQR_line_MHz": 4.56}, "Rh": {"Vzz_1e21_V_per_m2": -4.87, "asymmetry": 0.12}, "Ag": {"Vzz_1e21_V_per_m2": 16.2, "asymmetry": 0.14}, "Si1": {"Vzz_1e21_V_per_m2": 2.12, "asymmetry": 0.05}, "Si2": {"Vzz_1e21_V_per_m2": 0.28, "asymmetry": 0.48}}}, "structure": {"cell": {"a": 4.192, "b": 4.277, "c": 25.303}, "sites": [["La", "2a", 0, 0, 0], ["La", "4j", 0.5, 0, 0.3492], ["Rh", "4i", 0, 0, 0.2496], ["Ag", "4j", 0.5, 0, 0.0994], ["Si", "4i", 0, 0, 0.4528], ["Si", "4j", 0.5, 0, 0.2021]], "relaxed_in": "r²SCAN", "starting_structure": "a calculated one from the Open Quantum Materials Database"}, "ground_state": {"method": "r²SCAN", "program": "dft", "energy_above_hull_meV_per_atom": 22, "magnetic_order": "none"}, "notes_on_the_results": {"notes": ["At Rh, Ag, Si1 and Si2, a coarser mesh of k-points may change the gradient by up to a quarter, or by 0.04 × 10²¹ V/m² where it is small."]}, "run_times": {"this_property": ["r²SCAN single point with electric field gradients (11 atoms, 880 k-points): 10 s on 16 vCPUs (AMD EPYC).", "r²SCAN single point with electric field gradients (11 atoms, 400 k-points): 29 s on 4 vCPUs (AMD EPYC).", "Together these used 4.6 vCPU-minutes."]}}